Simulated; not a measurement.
{"formula": "ZnAl2Se3S", "space_group": "P1", "property": "Pockels effect", "method": {"name": "r²SCAN perturbation theory for χ⁽²⁾, the Raman tensors, the Born charges and the vibrations at Γ, in a clamped cell at 0 K and at low optical frequency", "program": "The DFT code, with our own scripts for combining those by Veithen, Gonze and Ghosez's formula", "known_error": "In our tests on ten bulk crystals with gaps over 1.5 eV in r²SCAN, a main entry was typically 16% from the measured one and 0.6 to 1.3 times it, but three or four times off against films of AlN and GaN, and other entries were rougher."}, "notes": ["r is in Voigt's notation, with x along a, y along b and z normal to both. Symmetry gives the entries that aren't listed, and all change sign in the inverted crystal.", "Each largest value is over all polarisations of the light and directions of the field. The field's sense, which isn't given, is the one that makes r positive, and its parts' signs follow that.", "A field E changes the refractive index n by −n³rE/2.", "The electrons' and the ions' parts are given for the six largest entries only.", "The remaining notes are on the crystal's structure and ground state.", "The gap in r²SCAN is typically 20 to 30% too narrow, by our tests."], "values": {"largest_r_pm_per_V": 2.36, "largest_n3r_pm_per_V": 29.8, "largest_n3r_over_the_permittivity_along_the_field_pm_per_V": 3.61, "of_the_largest_r": {"light_polarised": "at θ = 53° from z and φ = −44° from x", "field": "at θ = 57° from z and φ = −41° from x", "electrons_part_pm_per_V": 2.05, "ions_part_pm_per_V": 0.31, "clamped_permittivity_along_the_field": 8.33, "vibrations_that_give_most": [{"frequency_cm-1": 177, "part_pm_per_V": 0.45, "kinetic_energy": "44% on S and 40% on Se"}, {"frequency_cm-1": 95, "part_pm_per_V": 0.23, "kinetic_energy": "56% on Se and 29% on Zn"}, {"frequency_cm-1": 197, "part_pm_per_V": 0.2, "kinetic_energy": "55% on Se and 40% on Zn"}]}, "of_the_largest_n3r_over_the_permittivity": {"light_polarised": "at θ = 53° from z and φ = 50° from x", "field": "at θ = 57° from z and φ = 51° from x", "refractive_index": 2.325, "r_pm_per_V": 2.31, "electrons_part_pm_per_V": 2.04, "ions_part_pm_per_V": 0.28, "clamped_permittivity_along_the_field": 8.05, "vibrations_that_give_most": [{"frequency_cm-1": 88, "part_pm_per_V": 0.43, "kinetic_energy": "61% on Se and 30% on Zn"}, {"frequency_cm-1": 141, "part_pm_per_V": 0.37, "kinetic_energy": "86% on Se"}]}, "r_pm_per_V": {"r41": 1.93, "r52": 1.91, "r63": 1.78, "r51": -0.3, "r43": 0.24, "r42": 0.18, "r13": -0.17, "r22": 0.17, "r32": 0.16, "r23": 0.13, "r33": 0.12, "r53": -0.06, "r11": 0.05, "r21": 0.03, "r31": -0.02, "r12": -0.01, "r61": 0.01, "r62": 0.01}, "electrons_parts_pm_per_V": {"r41": 1.67, "r52": 1.67, "r63": 1.67, "r51": -0.22, "r43": 0.18, "r42": 0.15}, "ions_parts_pm_per_V": {"r41": 0.26, "r52": 0.24, "r63": 0.11, "r51": -0.08, "r43": 0.06, "r42": 0.03}, "refractive_indices_for_light_polarised": {"at θ = 74° from z and φ = −132° from x": 2.318, "at θ = 29° from z and φ = −11° from x": 2.327, "at θ = 66° from z and φ = 131° from x": 2.332}}, "structure": {"cell": {"a": 5.504, "b": 5.517, "c": 6.625, "alpha": 114.62, "beta": 113.78, "gamma": 90.62}, "sites": [["Zn", "1a", 0, 0, 0], ["Al", "1a", 0.5109, 0.5101, 0.9999], ["Al", "1a", 0.7537, 0.2659, 0.5098], ["Se", "1a", 0.1349, 0.1237, 0.7368], ["Se", "1a", 0.3843, 0.8765, 0.2668], ["Se", "1a", 0.8911, 0.4033, 0.2669], ["S", "1a", 0.63, 0.6201, 0.7523]], "relaxed_in": "r²SCAN", "starting_structure": "a calculated one from the Open Quantum Materials Database"}, "ground_state": {"method": "r²SCAN", "program": "dft", "energy_above_hull_meV_per_atom": 6, "magnetic_order": "none"}, "notes_on_the_results": {"notes": ["The electrons' response keeps r²SCAN's own gap, which is about 3.0 eV on its k-mesh, though a mesh can miss the band edges. The cell is clamped, as above its acoustic resonances, so the part that a piezoelectric strain adds is left out.", "The product n³r is largest for about the same light and field as r."]}, "run_times": {"this_property": ["r²SCAN DFPT Raman tensors and χ⁽²⁾ with their ground state (7 atoms, 3×3×3 k-mesh, 180-point k-mesh for the density and further k-points of its own for the field's response): 3.9 min on 16 vCPUs (AMD EPYC).", "r²SCAN DFPT Γ-point phonons, permittivity and Born charges with their ground state (7 atoms, 4×4×4 k-mesh, further k-points of its own for the field's response): 45 s on 16 vCPUs (AMD EPYC).", "Together these used 74 vCPU-minutes."]}}